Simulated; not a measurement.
{"formula": "Co2Ta9Se6", "space_group": "P-62m", "property": "electric field gradients and quadrupole couplings", "method": {"name": "r²SCAN", "program": "dft", "known_error": "In our tests on 74 crystals, none a known magnet or with a U, 83 quadrupole couplings lay typically 10% from the measured ones, but small ones can be far off, and in four salts with nearly degenerate d orbitals Fe's Mössbauer splittings were mostly 1.6 to 3 times too large."}, "notes": ["The gradients are for atoms at rest. Vzz is the tensor's principal value of largest size. A coupling is the size of eQVzz/h, for the isotope's tabulated quadrupole moment Q (Stone, IAEA, INDC(NDS)-0833, 2021). A site's number counts its element's sites in the structure's order.", "Spin–orbit coupling is left out, which can move the gradients at and beside Ta. In our tests it moved some heavy elements' by next to nothing, and Bi's in Bi₂Se₃ by over half.", "The gradients are those of the magnetic state, whose order, uneven filling of the orbitals or slight distortion can give a site a gradient or an asymmetry that the structure's symmetry forbids. Where it makes a site's atoms differ, the largest is given. An NQR line leaves out the hyperfine field of that order, which would split it.", "The remaining notes are on the crystal's structure and ground state.", "r²SCAN can give a metal moments that are too large, or that the real one lacks, and can choose the wrong order."], "caution": "Some of these results are doubtful; see the notes after them.", "structure": {"cell": {"a": 10.431, "c": 3.433}, "sites": [["Co", "2c", "1/3", "2/3", 0], ["Ta", "3f", 0.456, 0, 0], ["Ta", "6k", 0.2054, 0.732, 0.5], ["Se", "3f", 0.7105, 0, 0], ["Se", "3g", 0.2643, 0, 0.5]], "relaxed_in": "r²SCAN", "starting_structure": "a guess, made by putting other elements into another crystal's structure, and relaxing or resizing it with learned potentials"}, "values": {"sites": {"Co": {"Vzz_1e21_V_per_m2": 0.52, "asymmetry": 0.0, "Vzz_axis": "along c", "isotope": "59Co", "quadrupole_coupling_size_MHz": 5.24, "highest_NQR_line_MHz": 1.12}, "Ta1": {"Vzz_1e21_V_per_m2": -9.18, "asymmetry": 0.0, "isotope": "181Ta", "quadrupole_coupling_size_MHz": 703, "highest_NQR_line_MHz": 151}, "Ta2": {"Vzz_1e21_V_per_m2": -11.0, "asymmetry": 0.21, "isotope": "181Ta", "quadrupole_coupling_size_MHz": 841, "highest_NQR_line_MHz": 179}, "Se1": {"Vzz_1e21_V_per_m2": -1.25, "asymmetry": 0.11}, "Se2": {"Vzz_1e21_V_per_m2": 3.46, "asymmetry": 0.69}}}, "ground_state": {"method": "r²SCAN", "program": "dft", "energy_above_hull_meV_per_atom": 16, "magnetic_order": "antiferromagnetic"}, "notes_on_the_results": {"notes": ["At Co, a coarser mesh of k-points changes the gradient by 15%.", "By Löwdin's projections, Co's d orbitals hold 7.75 electrons, and dxy + dx²−y² − (dxz + dyz)/2 − dz² is +0.06, with z along the axis of Vzz. These counts move charge from anions to cations, so they compare only between sites with like neighbours, and to about 0.03 electron. A positive imbalance makes Vzz more positive, but uneven p orbitals, which aren't counted, often outweigh it.", "At Ta1, Ta2, Se1 and Se2, a coarser mesh of k-points may change the gradient by up to a quarter, or by 0.04 × 10²¹ V/m² where it is small."]}, "run_times": {"this_property": ["r²SCAN single point with electric field gradients, 2 runs (34 atoms, spin-polarised): 1.9 min (96 k-points) and 2.9 min (200 k-points) on 16 vCPUs (AMD EPYC).", "r²SCAN single point (34 atoms, 324 k-points, spin-polarised): 4.5 min on 16 vCPUs (AMD EPYC).", "Together these used 2.5 vCPU-hours."]}}